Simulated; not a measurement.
{"formula": "CsNO3", "space_group": "P3_1", "property": "relaxed structure and ground state", "method": {"name": "r²SCAN+D3", "program": "dft", "in_general": "The crystal is relaxed with density functional theory in a plane-wave PAW code, using r²SCAN+D3, with spin. That is r²SCAN, a meta-GGA functional, with the D3(BJ) correction for dispersion forces. DFT starts from a learned potential's guess (PET-MAD or PET-OMat) where that lies near the starting structure, and from the starting structure too where the guess goes far. A few collinear magnetic orders are tried wherever a moment survives, and the relaxation keeps the starting symmetry unless such an order lowers it. All this is at 0 K, for perfectly ordered crystals, without zero-point energy, spin–orbit coupling or a Hubbard U. D3 adds an attraction between pairs of atoms, whose strength goes by their elements and their numbers of neighbours. It is used with Becke–Johnson damping and without its three-body term. D4 has one, but its pair terms differ too, since they depend on charges and have other fitted numbers. In the binding between layers, chains or molecules, that difference outweighed the triples in about half of 38 crystals that we compared. For some elements the pairs' strength can change abruptly with the number of neighbours, which put steps of up to 75 meV per atom in the energies of their measured crystals as we scaled the cells. Such steps turned up with Cr, Mn, Fe, Co, Ni, Ge, Mo, Tc, Ru, Pd, In, Sn, W, Re, Tl and Pb, though seldom with some of them."}, "values": {"volume_Å3_per_atom": 17.2, "density_g_per_cm3": 3.76, "formation_energy_eV_per_atom": -1.113, "band_gap_eV": 4.0, "least_direct_gap_eV": 4.01, "magnetic_order": "none"}, "structure": {"cell": {"a": 10.806, "c": 7.656}, "sites": [["Cs", "3a", 0.0984, 0.2208, 0], ["Cs", "3a", 0.1098, 0.555, 0.3502], ["Cs", "3a", 0.4454, 0.2298, 0.3721], ["N", "3a", 0.0965, 0.8984, 0.1349], ["N", "3a", 0.1363, 0.5987, 0.8249], ["N", "3a", 0.4677, 0.2268, 0.9041], ["O", "3a", 0.012, 0.2345, 0.4289], ["O", "3a", 0.0686, 0.8171, 0.2628], ["O", "3a", 0.076, 0.4678, 0.7976], ["O", "3a", 0.1022, 0.6488, 0.9519], ["O", "3a", 0.1099, 0.1055, 0.3765], ["O", "3a", 0.2339, 0.6838, 0.7232], ["O", "3a", 0.4219, 0.3092, 0.9429], ["O", "3a", 0.4231, 0.148, 0.7729], ["O", "3a", 0.5611, 0.2233, -0.0004]], "relaxed_in": "r²SCAN+D3", "starting_structure": "a calculated one from the Materials Project", "before_relaxation": {"space_group": "P3_1", "cell": {"a": 10.846, "c": 7.681}, "sites": [["Cs", "3a", 0.099, 0.2217, 0], ["Cs", "3a", 0.1089, 0.5537, 0.3512], ["Cs", "3a", 0.4451, 0.2305, 0.3765], ["N", "3a", 0.0977, 0.8997, 0.1348], ["N", "3a", 0.136, 0.5983, 0.8257], ["N", "3a", 0.4677, 0.2278, 0.9083], ["O", "3a", 0.0091, 0.2324, 0.4275], ["O", "3a", 0.0718, 0.8179, 0.2624], ["O", "3a", 0.0745, 0.4668, 0.8003], ["O", "3a", 0.103, 0.6503, 0.9523], ["O", "3a", 0.1097, 0.1049, 0.3781], ["O", "3a", 0.2337, 0.6821, 0.7225], ["O", "3a", 0.4222, 0.3107, 0.9466], ["O", "3a", 0.4229, 0.1486, 0.7768], ["O", "3a", 0.561, 0.224, 0.0044]]}}, "notes_on_the_results": {"notes": ["Relaxed CsNO₃: space group P3_1, 45 atoms in the primitive cell, 17.20 Å³ per atom, 3.76 g/cm³", "Neighbours: Cs1 and Cs3 have 12 O at 3.11 to 3.54 Å [more O from 4.14 Å]. Cs2 has 11 O at 3.13 to 3.52 Å [1 more O at 3.71 Å]. N1, N2 and N3 have 3 O at 1.24 to 1.26 Å. O1, O2, O4, O5, O6, O7, O8 and O9 have 1 N at 1.25 to 1.26 Å and 4 Cs at 3.11 to 3.54 Å. O3 has 1 N at 1.24 Å and 3 Cs (1 at 3.14, 1 at 3.20 and 1 at 3.52 Å). The shortest Cs–N distance is 3.56 Å.", "Formation energy: −1.113 eV per atom, from bcc Cs (space group Im-3m), N₂ molecules and O₂ molecules.", "Magnetism: no moments survive from a start with parallel spins.", "Band gap (r²SCAN+D3): 4.00 eV, indirect, from Γ to L. The least direct gap is 4.01 eV, at L."]}, "run_times": {"this_calculation": ["The learned potential PET-MAD, first guess at the structure, which DFT may not use (45 atoms): 22 s on 4 vCPUs (Intel Xeon).", "r²SCAN+D3 single point, 2 runs (45 atoms): 11 s (12 k-points, spin-polarised) and 33 s (48 k-points) on 16 vCPUs.", "r²SCAN+D3 relaxation (45 atoms, 12 k-points, 5 steps): 10 s on 16 vCPUs (AMD EPYC).", "r²SCAN+D3 single point with band energies, 2 runs (45 atoms, 12 k-points): 15 s (bands at 13 k-points) and 17 s (bands at 16 k-points) on 16 vCPUs (AMD EPYC).", "s-dftd3, D3 dispersion energies at several volumes (45 atoms): 1 s on 4 vCPUs (Intel Xeon).", "Together these used 24 vCPU-minutes."]}}